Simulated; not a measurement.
{"formula": "Zr2Ni2IrPtAl2", "space_group": "P-4m2", "property": "plasma frequency and Fermi velocity", "method": {"name": "r²SCAN", "program": "The DFT code and BoltzTraP2 26.3.1", "known_error": "In our tests on 28 metals, its plasma frequencies missed the measured ones by 13% in the median and were mostly too high, most of all in the magnets Fe and FeSn, at 1.7 and 2.6 times the measured."}, "notes": ["BoltzTraP2 interpolated the bands from 621 irreducible k-points. The sums over the Fermi surface are at 300 K, without spin–orbit coupling. The plasma frequency is Drude's, unscreened. All electrons are taken to have one mean free path λ, which isn't calculated. Correlations that make electrons heavier are left out.", "These are the figures of the magnetic order that is given, and can change much with that order."], "caution": "Some of these results are doubtful; see the notes after them.", "values": {"plasma_frequency_eV": 2.62, "rms_fermi_velocity_1e5_m_per_s": 3.48, "resistivity_times_mean_free_path_1e-16_ohm_m2": 26.7, "lowest_plasma_frequency_eV": 1.2, "highest_plasma_frequency_eV": 4.2, "resistivity_times_mean_free_path_along_best_axis_1e-16_ohm_m2": 11.2, "resistivity_times_mean_free_path_along_worst_axis_1e-16_ohm_m2": 86.5}, "structure": {"cell": {"a": 4.383, "c": 6.397}, "sites": [["Zr", "2g", 0, 0.5, 0.2484], ["Ni", "1a", 0, 0, 0], ["Ni", "1c", 0.5, 0.5, 0.5], ["Ir", "1b", 0.5, 0.5, 0], ["Pt", "1d", 0, 0, 0.5], ["Al", "2g", 0, 0.5, 0.7542]], "relaxed_in": "r²SCAN", "starting_structure": "a calculated one from the Open Quantum Materials Database"}, "ground_state": {"method": "r²SCAN", "program": "dft", "energy_above_hull_meV_per_atom": 67, "magnetic_order": "antiferromagnetic"}, "notes_on_the_results": {"notes": ["The plasma frequency is 1.20 eV in the ab plane and 4.20 along c, with a root mean square of 2.62. On their own k-mesh, these sums have 0.33 states per eV and atom at the Fermi level.", "The resistivity times λ is 86.5 × 10⁻¹⁶ Ω m² in the ab plane and 11.2 along c, with a harmonic mean of 26.7.", "Its free electrons move almost only along one direction. Such a metal often opens a gap by a Peierls distortion, which needs a larger cell or less symmetry than the relaxation allows.", "The remaining notes are on the crystal's structure and ground state.", "Only some starts reach its moments, and DFT often gives such a metal moments that the real one lacks, so this one's may not be real."]}, "run_times": {"this_property": ["r²SCAN single point with band energies, 6 runs (16 atoms, 384 k-points, spin-polarised): from 52 s (bands at 91 k-points) to 2.3 min (bands at 320 k-points) on 16 vCPUs (AMD EPYC), summing to 10 min.", "BoltzTraP2, band interpolation and Boltzmann transport, 3 runs (16 atoms, 18 bands): from 4 s (91 irreducible k-points) to 7 s (621 irreducible k-points) on 4 vCPUs (AMD EPYC), summing to 15 s.", "Together these used 2.8 vCPU-hours."]}}